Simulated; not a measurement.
{"formula": "RbTl2Cu2F7", "space_group": "I4/mmm", "property": "altermagnetism and spin splitting", "method": {"name": "r²SCAN+U (U = 3 eV on Cu)", "program": "dft", "known_error": "Its classing of a given order agreed with a second analysis for all 137 antiferromagnets in our tests, so it is as sure as the calculated order and structure."}, "notes": ["The values leave out spin–orbit coupling.", "The remaining notes are on the crystal's structure and ground state.", "In our tests on five chlorides and bromides, the gap in r²SCAN with a U was up to 1.5 eV too narrow. We have tested no fluoride, whose gap may be several eV too narrow.", "r²SCAN+U can choose the wrong magnetic order, or give one to a crystal that really has none.", "Where Cu is beyond divalent, the gap and the moments can be false: r²SCAN with a U gave both to LaCuO₃, whose films are paramagnetic metals (Wang et al., arXiv:2504.07369, 2025)."], "structure": {"cell": {"a": 4.194, "c": 21.32}, "sites": [["Rb", "2a", 0, 0, 0], ["Tl", "4e", 0, 0, 0.1815], ["Cu", "4e", 0, 0, 0.4085], ["F", "2b", 0, 0, 0.5], ["F", "4e", 0, 0, 0.3207], ["F", "8g", 0, 0.5, 0.092]], "relaxed_in": "r²SCAN+U (U = 3 eV on Cu)", "starting_structure": "a calculated one from the Alexandria database"}, "values": {"is_altermagnet": false, "largest_spin_moment_within_a_sphere_μB": 0.79}, "ground_state": {"method": "r²SCAN+U", "program": "dft", "energy_above_hull_meV_per_atom": 19, "magnetic_order": "antiferromagnetic"}, "notes_on_the_results": {"notes": ["In the calculated order, spins are opposed in all of the Cu–Cu pairs at 3.90 Å and in all at 4.19 Å. The real crystal's pattern can be another.", "It isn't an altermagnet, since a translation takes one spin's atoms to the other's, which makes the two spins' bands the same at every k-point. None of the orders that were searched is one."]}}